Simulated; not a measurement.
{"material": "amorphous Ti₀.₉Si₀.₁O₂ on monolayer WSe₂", "family": "amorphous insulators on monolayer channels", "design": {"channel": "WSe2", "host": "Ti", "guest": "Si", "share": 0.1, "nitrogen": 0}, "what": "band alignment of amorphous Ti₀.₉Si₀.₁O₂ and monolayer WSe₂, as the mean of 15 stacks", "method": "A stack is periodic, with one perfect trigonal prismatic sheet of 12 formula units between the two faces of a film of the insulator. The film was melted and quenched alone by the learned potential PET-MAD, with every mass set to 25 u, and four hydrogens on each face, which extra anions balance (two H₂O in an oxide). Restraints kept it within 21 Å, the anions apart, and each hydrogen on an anion near its face. That potential, with D3's dispersion, laid the sheet on the film and set the stack's height. Then r²SCAN+rVV10 relaxed its atoms for up to about eight steps at Γ, and r²SCAN at one other k-point lined up the sheet and the film's middle by the potentials at their atoms. The insulator's edges are medians over 6 cells of the glass alone, which PET-MAD quenched and r²SCAN relaxed. They are from PBE0 with 1/ε∞ of exact exchange, in one snapshot of PET-MAD's zero-point and 300 K vibrations. The sheet is cut from the 2H crystal, as r²SCAN+rVV10 relaxes that. Its edges are the free sheet's in HSE06, each moved as spin–orbit coupling moves r²SCAN's. The code is our DFT code, but for the crystal, the spin–orbit shifts and the glass's ε∞, which are VASP's. VASP is version 6.6.1, in our patched build r9 for the channel, and our patched build r10 for the permittivity. Stacks and cells of the glass are tested by their structures, with limits of our own, and those that fail are left out of the means. A stack fails if its film flew apart in the melt, if its film is polarised, if it holds a molecule of N₂, or if it partly crystallised. A cell of the glass fails for either of the last two reasons, and also counts as partly crystallised if neighbouring cations' bond-order vectors q₆ overlap by over 0.5 on average. One with a bond between two anions is also run in r²SCAN on 2×2×2 k-points, and fails unless it has a gap of at least 0.5 eV there. Any that fail several tests are counted under only one. The method's own check against measurements was made without these tests. A film counts as polarised if its ions' formal charges, such as −2 for O, add up to a dipole of over 15 e Å, or if its potential varies by over 1 eV with depth. That potential is r²SCAN's at the atoms, less the bulk glass's, averaged over each of six layers 3 Å deep, and without the part that the two surfaces share in the median of this design's films. In 5 of the 6 cells of the glass that count, the conduction edge passes over a different number of empty levels in the snapshot than at rest, so its shift with the vibrations is partly a change of level. PET-MAD gives forces in two ways, as the gradient of its energy and by a quicker direct prediction, which needn't agree with it. The glass alone was quenched with the gradient. The stacks, and the glasses in the method's own check against measurements, were quenched with the direct forces. The optical permittivity is from r²SCAN in VASP.", "check_against_measurements": {"summary": "This method failed its check, against 20 barriers for holes by photoemission on MoS₂ and WS₂ of one or more layers. A change of insulator was 1.31 eV off (root mean square), where 0.5 was allowed and predicting no change gives 1.28. The values were 1.0 eV off, and the worst, one each of TiO₂ and ZnO, 2.5 eV. Three changes of channel on silica were 0.95 eV off, against 0.57. Six conduction edges by internal photoemission were from 0.4 eV too low to 1.4 eV too high. These figures are from before hydrogen was tethered to the anions in the melt. The channel's gap, which the barrier for electrons subtracts, is unchecked, as are the density, the permittivity and the bonds.", "properties": {}}, "caveats": ["A stack has a gap if r²SCAN gives it over 0.3 eV at its one k-point. The others are averaged in, and the mean is unsound if they are the majority.", "By our own rule, a cell is partly crystallised if its cations' strongest Bragg peak is over half a perfect crystal's. Glassy ones have 0.15 to 0.4 of it, and some lie between.", "The hybrid's gaps of these glasses can miss those of real films by about 2 eV either way. Silica's is 9.9 eV against a measured 8.9 (Afanas'ev and Stesmans, 2000).", "The quick quench leaves defects in some films, such as molecules of water, or silicon with under four anions."], "caution": "Some of these results are doubtful; see the notes after them.", "percent_of_stacks_with_a_gap": 93.333, "channel_gap_ev": 1.763, "values": {"electron_barrier_ev": -0.214, "hole_barrier_ev": 3.729, "insulator_gap_ev": 5.277, "density_g_cm3": 2.977, "optical_permittivity": 4.015}, "standard_errors_of_sampling": {"electron_barrier_ev": 0.099, "hole_barrier_ev": 0.112, "insulator_gap_ev": 0.109, "density_g_cm3": 0.035, "optical_permittivity": 0.064}, "standard_deviation_between_stacks_ev": 0.325, "with_the_glass_edges_from": {"r2scan": {"electron_barrier_ev": -1.018, "hole_barrier_ev": 2.781}, "hse06": {"electron_barrier_ev": -0.523, "hole_barrier_ev": 3.454}, "dielectric_dependent_pbe0_at_rest": {"electron_barrier_ev": -0.157, "hole_barrier_ev": 3.867}}, "tests_of_the_structures": {"stacks": {"calculated": 16, "passed": 15, "polarised": 1}, "cells_of_the_glass": {"calculated": 6, "passed": 6}}, "estimate_for_four_sheets": {"how": "No such stack was calculated. Four free sheets' edges are placed by the potentials at their outermost sheet's atoms, in the monolayer's line-up. They are from a 6×6 k-mesh, which can widen the gap by about 0.1 eV.", "electron_barrier_ev": -0.098, "hole_barrier_ev": 3.786, "channel_gap_ev": 1.59}, "definitions": "The barrier for holes is the channel's valence edge less the insulator's, and that for electrons is the insulator's conduction edge less the channel's. By our own rule, the glass's valence edge passes over one filled level for every 20 anions, which in oxides usually puts it 0.2 to 0.7 eV under the highest, and with nitrogen can put it further. Its conduction edge passes over up to as many empty levels that are spread over fewer than ten atoms.", "notes_on_the_results": {"caveats": ["The barriers rest on the dipoles of the film's faces, which the potential and the assumed amount of hydrogen set, and the standard errors leave that out. The potential feels no long-range field, and nothing keeps a film unpolarised. So a stack's barriers are for the film's middle, between faces whose own can differ by up to 1 eV in the stacks that count. An insulator that is grown on a sheet may meet it quite differently, and its screening of the sheet's gap isn't included."]}, "run_times": ["r²SCAN and HSE06 on the channel in our DFT code, 2 runs (3 to 12 atoms): 24 to 45 s each on 16 vCPUs (AMD EPYC, Intel Xeon).", "melt and quench of the film with PET-MAD, 16 runs (135 atoms): 866 to 2,298 s each on 4 vCPUs (AMD EPYC, Intel Xeon).", "relaxation of the sheet on the film with PET-MAD and D3, 16 runs (171 atoms): 312 to 675 s each on 4 vCPUs (AMD EPYC, Intel Xeon).", "r²SCAN+rVV10 relaxation of the stack in our DFT code, 16 runs (171 atoms): 94 to 310 s each on 16 vCPUs (AMD EPYC, Intel Xeon).", "melt, quench and vibrations of the glass with PET-MAD, on its energy's gradient, 6 runs (108 atoms): 4,303 to 5,772 s each on 4 vCPUs (AMD EPYC).", "r²SCAN relaxation of the glass in our DFT code, 6 runs (108 atoms): 199 to 371 s each on 16 vCPUs (AMD EPYC, Intel Xeon).", "levels of the glass in our DFT code, once with HSE06 and twice with dielectric-dependent PBE0, 6 runs (108 atoms): 349 to 1,099 s each on 16 vCPUs (AMD EPYC, Intel Xeon)."]}